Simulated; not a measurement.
{"formula": "Y8IrAu2", "space_group": "C2/m", "property": "Mössbauer parameters", "of": {"nucleus": "193Ir"}, "method": {"name": "r²SCAN", "program": "dft", "known_error": "These runs use the DFT code's usual PAW data, as the ground state did."}, "notes": ["The hyperfine field rests on the calculated magnetic order, leaves out its orbital and dipolar parts, which can be as large, and isn't given as a value. It has hardly been tested at this nucleus, and may be several times off.", "Spin–orbit coupling is left out, which can move the gradients at and beside Ir and Au. In our tests it moved some heavy elements' by next to nothing, and Bi's in Bi₂Se₃ by over half.", "The gradients are those of the magnetic state, whose order, uneven filling of the orbitals or slight distortion can give a site a gradient or an asymmetry that the structure's symmetry forbids."], "caution": "The crystal's structure or ground state is in some doubt; see the notes after the results.", "values": {"sites": {"Ir": {"isomer_shift_mm_per_s": 2.16, "quadrupole_splitting_mm_per_s": -1.5, "Vzz_1e21_V_per_m2": -9.45, "asymmetry": 0.44, "Vzz_axis": "along b", "contact_hyperfine_field_T": null}}}, "structure": {"cell": {"a": 17.571, "b": 5.128, "c": 6.804, "beta": 106.33}, "sites": [["Y", "4i", 0.0891, 0, 0.4331], ["Y", "4i", 0.162, 0, 0.9677], ["Y", "4i", 0.2975, 0, 0.6834], ["Y", "4i", 0.4688, 0, 0.2061], ["Ir", "2a", 0, 0, 0], ["Au", "4i", 0.3134, 0, 0.2777]], "relaxed_in": "r²SCAN", "starting_structure": "a calculated one from the Alexandria database"}, "ground_state": {"method": "r²SCAN", "program": "dft", "energy_above_hull_meV_per_atom": 46, "magnetic_order": "antiferromagnetic", "kind_of_order_is_decided_in_this_method": false}, "notes_on_the_results": {"notes": ["The parameters are for atoms at rest. Velocities are for the γ ray of 73 keV. The splitting has the sign of eQVzz, for the ground level's tabulated quadrupole moment Q of +751 mb (Stone, IAEA, INDC(NDS)-0833, 2021).", "At Ir the calculation gives a contact hyperfine field of zero.", "By Löwdin's projections in the DFT code, Ir's d orbitals hold 8.08 electrons, and dxy + dx²−y² − (dxz + dyz)/2 − dz² is −0.05, with z along the axis of Vzz. These counts move charge from anions to cations, so they compare only between sites with like neighbours, and to about 0.03 electron. A positive imbalance makes Vzz more positive, but uneven p orbitals, which aren't counted, often outweigh it.", "The isomer shift is against Ir metal, from the density at the nucleus by a straight line that is fitted to the measured shifts of 7 sites. So few sites make the known error itself unsure, and five of them are complex ions, which we calculated in salts of our own choice.", "The remaining notes are on the crystal's structure and ground state.", "The magnetic order is undecided, since the lowest states are too close to rank with confidence. Only some starts reach its moments, and DFT often gives such a metal moments that the real one lacks, so this one's may not be real."]}, "run_times": {"this_property": ["r²SCAN single point with electric field gradients (22 atoms, 336 k-points, spin-polarised): 24 min on 60 vCPUs (Intel Xeon).", "r²SCAN single point with electric field gradients on a coarser k-mesh as a check (22 atoms, 175 k-points, spin-polarised): 22 min on 16 vCPUs (Intel Xeon).", "r²SCAN single point, 2 runs (22 atoms, 192 k-points, spin-polarised): 3.4 to 4.6 min each on 16 vCPUs (AMD EPYC).", "Together these used 33 vCPU-hours."]}}